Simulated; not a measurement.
{"formula": "CuFeAlO4", "space_group": "P2_1", "property": "electronic permittivity and Born charges", "method": {"name": "HSE06 perturbation theory, with the ions held, on the structure from r²SCAN+U (U = 2.5 eV on Fe), in its magnetic order", "program": "dft", "known_error": "In our tests of HSE06 on 15 magnetic insulators, beside four in which it gave no value or didn't finish, the electronic permittivity was typically 6% from the measured one, and no crystal's mean error was much over 10%, except in two compounds of Eu, whose values were 20 and 51% too high."}, "notes": ["The indices and the reflectance, at normal incidence, hold well below the gap and above the vibrations, and the polarisability is by Clausius and Mossotti's relation. A single permittivity is a mean over directions, and the single index and the reflectance follow from the mean electronic permittivity. The principal indices are listed lowest first, and the birefringence is their spread.", "Tensors have x along a and y in the plane of a and b, and a Born tensor is that of the atom at its site's listed position, with a row for each direction of the field. An element's sites are numbered in the structure's order.", "The structure's stability wasn't tested in HSE06.", "The remaining notes are on the crystal's structure and ground state.", "r²SCAN binds monovalent Cu in oxides too weakly against divalent Cu and the metal, by about 0.1 eV for each Cu atom in our test against measurement. So it makes Cu₂O unstable against CuO and Cu, though the real one is stable.", "r²SCAN+U can choose the wrong magnetic order, or give one to a crystal that really has none."], "caution": "Some of these results are doubtful; see the notes after them.", "structure": {"cell": {"a": 5.733, "b": 8.369, "c": 5.788, "beta": 91.06}, "sites": [["Cu", "2a", 0.0025, 0, 0.2526], ["Cu", "2a", 0.2484, 0.7437, 0.5017], ["Fe", "2a", 0.2467, 0.1199, 0.7528], ["Fe", "2a", 0.2586, 0.3771, 0.2437], ["Al", "2a", 0.2495, 0.7489, 0.0012], ["Al", "2a", 0.497, 0.4966, 0.7495], ["O", "2a", 0.0141, 0.762, 0.7784], ["O", "2a", 0.0346, 0.7332, 0.2433], ["O", "2a", 0.258, 0.4944, 0.5249], ["O", "2a", 0.2634, 0.5183, 0.9782], ["O", "2a", 0.2626, 0.9816, 0.0208], ["O", "2a", 0.2678, 0.0008, 0.4738], ["O", "2a", 0.4763, 0.7324, 0.7571], ["O", "2a", 0.4979, 0.7667, 0.2231]], "relaxed_in": "r²SCAN+U (U = 2.5 eV on Fe)", "starting_structure": "a calculated one from the Open Quantum Materials Database"}, "values": {"electronic_permittivity": 4.47, "refractive_index": 2.11, "principal_refractive_indices": [2.075, 2.1, 2.165], "birefringence": 0.089, "reflectance_below_the_gap": 0.128, "electronic_polarisability_Å3_per_formula_unit": 8.89, "electronic_permittivity_tensor": [[4.65, 0, 0.1], [0, 4.31, 0], [0.1, 0, 4.45]], "born_charges_e": [{"site": "Cu1", "mean": 2.11, "tensor": [[2.2, 0.11, -0.01], [0.16, 1.97, 0], [0, -0.04, 2.16]]}, {"site": "Cu2", "mean": 2.17, "tensor": [[2.19, -0.02, 0.16], [-0.05, 2.2, 0.17], [0.12, 0.09, 2.12]]}, {"site": "Fe1", "mean": 3.08, "tensor": [[3.16, 0.14, 0.06], [-0.16, 2.96, 0.21], [0.07, -0.07, 3.13]]}, {"site": "Fe2", "mean": 3.08, "tensor": [[3.15, -0.17, 0.03], [0.16, 2.98, 0.27], [0.08, -0.08, 3.1]]}, {"site": "Al1", "mean": 3.35, "tensor": [[3.48, 0.06, 0.12], [-0.12, 3.28, -0.35], [-0.05, -0.11, 3.28]]}, {"site": "Al2", "mean": 3.27, "tensor": [[3.39, 0.2, -0.05], [0.25, 3.23, -0.07], [0.01, -0.06, 3.2]]}, {"site": "O1", "mean": -2.09, "tensor": [[-2.52, 0.6, -0.12], [0.81, -2.09, 0.06], [-0.1, 0.03, -1.67]]}, {"site": "O2", "mean": -2.05, "tensor": [[-2.51, -0.6, -0.07], [-0.62, -1.9, 0.08], [-0.07, -0.01, -1.74]]}, {"site": "O3", "mean": -2.08, "tensor": [[-1.72, 0.03, 0.11], [0.08, -2.14, -0.71], [0.07, -0.5, -2.39]]}, {"site": "O4", "mean": -2.16, "tensor": [[-1.84, -0.03, -0.03], [-0.03, -2.12, 0.46], [0, 0.51, -2.52]]}, {"site": "O5", "mean": -2.18, "tensor": [[-1.85, 0.01, -0.04], [0.14, -2.12, 0.45], [0, 0.54, -2.58]]}, {"site": "O6", "mean": -2.07, "tensor": [[-1.77, 0.04, 0.05], [0.06, -2.0, -0.71], [0.06, -0.55, -2.43]]}, {"site": "O7", "mean": -2.18, "tensor": [[-2.65, -0.62, -0.09], [-0.44, -2.02, 0.01], [-0.1, -0.03, -1.86]]}, {"site": "O8", "mean": -2.25, "tensor": [[-2.69, 0.67, -0.12], [0.5, -2.25, 0.07], [-0.08, 0.02, -1.8]]}]}, "ground_state": {"method": "r²SCAN+U", "program": "dft", "energy_above_hull_meV_per_atom": 53, "magnetic_order": "antiferromagnetic"}, "notes_on_the_results": {"notes": ["Where the gap without exact exchange is narrow or closed, as it is here, HSE06's electronic permittivity can be far off.", "The remaining notes are on the crystal's structure and ground state.", "The crystal's relaxation began in space group P4_122 with 28 atoms in the primitive cell, and didn't keep that symmetry.", "The crystal has moments on Cu, which has no U, and in our tests on such compounds the gap in r²SCAN+U was typically a third of HSE06's."]}, "run_times": {"this_property": ["HSE06 single point (56 atoms, 16 k-points, spin-polarised): 1.7 min on 16 vCPUs (AMD EPYC).", "HSE06 DFPT permittivity and Born charges with their ground state (56 atoms, 16 k-points, further k-points of its own for the field's response, spin-polarised): 51 min on 32 vCPUs (Intel Xeon).", "Together these used 28 vCPU-hours."]}}